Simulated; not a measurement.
{"material": "amorphous SiO₂/largely crystalline HfO₂ with an oxide layer of 75% Mg and 25% Li", "family": "dipole layers between amorphous silica and largely crystalline hafnia", "design": {"dopant": "Mg", "codopant": "Li", "share": 25}, "added_cations_1e14_per_cm2": {"Li": 1.81, "Mg": 5.44}, "method": "Learned potentials made this structure. NEP89 quenched the two films, and PET-MAD relaxed them, and then, with every mass set to 25 u, melted the middle of the stack at 5000 K, held it at 3200 K for 4.5 ps, cooled it to 1400 K in 9 ps and then to 100 K, and relaxed it. r²SCAN at 500 eV (PAW, Γ point, dipole correction) then relaxed it for up to 12 steps, towards 0.12 eV/Å. Atoms tagged 0 stayed where the potentials put them, and those tagged 2 moved as one body. The undoped stacks' and crystalline oxides' values were calculated beforehand in the DFT code, with the same PAW files. A threshold shift is the vacuum step of a blank, which is the same stack with a layer of HfO₂, less this stack's.", "check_against_measurements": "This method missed its check: for six elements, differences between mean shifts were 0.32 V off, where 0.25 was allowed and predicting no change gives 0.44. That supports a large change's direction, and not its size. The other quantities are unchecked. No measured shift was compared for Li.", "limits": "There is no silicon channel, gate metal or fixed charge, and the layer was put at the interface by hand. The potentials have no explicit long-range electrostatics. PET-MAD's energies favour large dipoles more than r²SCAN's do, so it probably exaggerates differences between layers. The slab's free faces can set its gap. The melt's height is fixed by an assumed volume for each oxide, which the added thickness mostly repeats.", "note": "This is one small glass. Its step scatters from glass to glass by 0.6 to 1.2 V, depending on the layer, so only the mean of many is a prediction. A state's shares are as the DFT code divides it among the atoms, and another division would give other shares.", "zero_of_the_shifts": "The blank only adds HfO₂ to HfO₂, which should shift nothing, yet its vacuum step lies 0.26 ± 0.05 V from that of the stack with no layer, for an unknown cause. So the zero of these shifts is unsure by about that much, and those from the blank were mostly more negative than the measured ones.", "threshold_shift_of_all_cells_V": {"mean": -0.521, "standard_error": 0.086, "cells": 126, "mean_from_the_stack_with_no_layer": -0.262}, "r2SCAN": {"vacuum_step_hafnia_less_silica_eV": 0.314, "slab_gap_eV": 3.798, "highest_filled_state_shares": {"O": 0.95, "Si": 0.0, "Hf": 0.05, "Mg": 0.0, "Li": 0.0}, "lowest_empty_state_shares": {"O": 0.69, "Si": 0.22, "Hf": 0.02, "Mg": 0.04, "Li": 0.04}, "threshold_shift_V": -1.416, "largest_force_left_eV_per_angstrom": 0.05, "dopants": {"Li": {"effective_coordination_number": 2.8, "oxygen_bond_angstrom": 2.043, "share_of_its_oxygens_on_Si": 0.86, "share_of_its_oxygens_on_Hf": 0.43}, "Mg": {"effective_coordination_number": 4.2, "oxygen_bond_angstrom": 2.005, "share_of_its_oxygens_on_Si": 0.3, "share_of_its_oxygens_on_Hf": 0.83}}, "Si_O_Si_bridges": 42, "oxygens_on_one_Si": 12, "O_O_bonds": 0}, "structure_from_the_learned_potentials": {"cell_angstrom": [10.5, 10.5, 28.0], "elements": "O Si O Si O O Si Si O Si O Si O O O O Si O O O O Si Si O O O Si O O O O O Si O O O O Si O O O O Si O O Si Si Si O O O Si O O Si O O O O O O Si Si O O O O O Si Si Si Si O O O O O Hf O Hf O Hf O O O O Hf O O O Hf O O O Hf Hf O O O O O Hf O O O Hf O O O O O Hf Hf Hf Hf Hf Hf O O Hf O O O O Hf Hf O Hf O O Hf O Hf O O O O Hf Hf Hf O O O O Mg O Mg Li O O O Mg Mg O O Mg O Li Mg", "tags": "110001111000001110101000011001101010100010010100000011001001111111111100121211121111221212211211111221221222122112122122212212122222111122121211111111111111111", "positions_angstrom": [[5.639, 9.289, 15.356], [7.314, 3.704, 10.876], [5.775, 4.204, 5.607], [0.482, 7.724, 6.25], [7.397, 4.171, 7.617], [2.619, 3.437, 9.949], [7.081, 10.439, 11.736], [4.045, 7.731, 11.741], [6.188, 5.057, 14.662], [7.151, 4.893, 6.17], [1.87, 5.605, 8.485], [2.647, 4.184, 8.496], [4.549, 8.046, 6.508], [10.038, 4.964, 7.482], [6.951, 2.651, 9.704], [7.064, 5.203, 10.404], [6.341, 6.564, 9.901], [0.224, 9.252, 5.706], [7.571, 7.622, 9.742], [6.677, 8.81, 7.621], [5.776, 0.706, 12.375], [1.114, 0.074, 6.158], [10.056, 5.0, 5.85], [2.691, 8.866, 8.411], [0.391, 0.531, 7.527], [2.611, 6.853, 11.82], [3.266, 2.082, 10.597], [0.072, 7.45, 7.826], [1.223, 1.496, 5.377], [10.42, 6.038, 10.06], [8.244, 1.065, 11.745], [8.544, 4.627, 5.346], [2.784, 9.821, 9.761], [0.797, 4.043, 5.37], [2.648, 1.33, 11.921], [3.434, 2.932, 5.661], [6.906, 10.037, 10.14], [5.918, 7.465, 7.139], [4.088, 4.281, 7.76], [10.306, 6.548, 5.368], [4.74, 2.576, 13.944], [8.363, 1.619, 7.712], [0.286, 5.98, 8.506], [0.23, 1.755, 12.01], [2.669, 10.062, 6.212], [7.738, 5.645, 14.641], [9.507, 0.617, 8.334], [7.537, 9.067, 8.966], [5.611, 6.534, 8.431], [2.092, 7.518, 6.198], [8.942, 9.605, 8.439], [4.738, 3.371, 6.564], [8.971, 3.505, 11.065], [9.869, 1.347, 9.704], [7.131, 2.637, 8.101], [1.788, 3.089, 7.624], [1.063, 4.746, 12.74], [5.706, 2.26, 7.334], [6.842, 6.506, 6.202], [2.405, 9.21, 15.293], [3.326, 0.843, 9.5], [9.429, 1.909, 11.124], [5.431, 2.302, 12.538], [5.228, 6.876, 11.025], [4.631, 2.672, 11.175], [3.754, 8.971, 10.725], [4.424, 8.242, 13.177], [1.376, 9.978, 10.644], [1.255, 0.479, 11.993], [2.18, 5.879, 13.152], [1.808, 2.898, 5.986], [3.081, 8.616, 6.846], [10.155, 2.74, 14.964], [2.114, 9.012, 22.65], [2.145, 4.004, 15.265], [5.614, 9.01, 22.646], [2.164, 0.277, 18.943], [2.213, 9.537, 17.21], [9.253, 2.404, 17.747], [3.865, 2.612, 22.212], [0.846, 10.191, 13.317], [3.856, 1.613, 18.364], [9.238, 0.069, 18.986], [7.531, 9.743, 17.01], [3.867, 4.082, 20.821], [7.366, 4.08, 20.83], [2.298, 4.334, 17.252], [2.123, 6.569, 22.595], [1.913, 2.74, 18.433], [0.364, 4.085, 20.834], [7.364, 2.608, 22.217], [3.638, 5.411, 13.656], [5.563, 0.322, 18.923], [9.114, 6.568, 22.602], [4.263, 6.533, 18.462], [0.315, 1.496, 18.534], [0.464, 0.32, 16.86], [8.924, 5.372, 13.48], [3.685, 8.432, 17.965], [2.118, 3.76, 22.642], [7.368, 1.355, 20.631], [0.143, 4.612, 14.821], [3.872, 6.61, 20.636], [0.356, 1.359, 20.636], [9.109, 5.218, 19.08], [5.617, 5.199, 21.118], [0.362, 9.33, 20.836], [7.367, 6.608, 20.639], [7.476, 9.308, 12.785], [3.863, 9.33, 20.829], [9.112, 3.759, 22.65], [0.078, 6.368, 18.471], [7.629, 9.366, 14.814], [3.866, 7.861, 22.223], [5.527, 9.403, 17.397], [0.364, 7.863, 22.23], [9.114, 5.2, 21.126], [3.838, 5.637, 16.696], [5.615, 1.316, 22.582], [7.364, 7.86, 22.226], [3.863, 1.355, 20.63], [4.003, 3.11, 17.004], [7.366, 9.327, 20.832], [5.616, 6.566, 22.596], [9.447, 9.239, 17.413], [0.363, 2.612, 22.22], [8.5, 4.717, 15.784], [5.615, 10.444, 21.113], [0.366, 6.611, 20.644], [9.112, 9.011, 22.654], [2.113, 10.447, 21.119], [5.612, 3.758, 22.643], [4.348, 4.202, 15.095], [0.787, 8.228, 17.778], [8.244, 0.88, 14.944], [6.659, 2.221, 17.105], [2.112, 1.32, 22.587], [9.112, 10.448, 21.12], [8.21, 2.633, 16.078], [2.117, 5.201, 21.12], [3.89, 0.308, 16.899], [9.11, 1.317, 22.593], [0.477, 5.251, 16.797], [5.654, 5.271, 19.057], [0.826, 8.522, 14.43], [7.511, 7.241, 14.822], [4.026, 9.668, 14.401], [5.495, 7.133, 14.398], [2.163, 5.632, 18.888], [9.639, 9.094, 15.329], [6.717, 3.296, 12.308], [7.399, 6.317, 18.666], [10.271, 0.739, 14.824], [5.988, 7.564, 17.976], [8.906, 7.471, 18.023], [7.441, 1.27, 18.62], [1.235, 6.671, 14.214], [1.509, 7.044, 10.369], [9.916, 5.185, 11.745]]}, "structure_after_r2SCAN": {"cell_angstrom": [10.5, 10.5, 28.0], "elements": "O Si O Si O O Si Si O Si O Si O O O O Si O O O O Si Si O O O Si O O O O O Si O O O O Si O O O O Si O O Si Si Si O O O Si O O Si O O O O O O Si Si O O O O O Si Si Si Si O O O O O Hf O Hf O Hf O O O O Hf O O O Hf O O O Hf Hf O O O O O Hf O O O Hf O O O O O Hf Hf Hf Hf Hf Hf O O Hf O O O O Hf Hf O Hf O O Hf O Hf O O O O Hf Hf Hf O O O O Mg O Mg Li O O O Mg Mg O O Mg O Li Mg", "tags": "110001111000001110101000011001101010100010010100000011001001111111111100121211121111221212211211111221221222122112122122212212122222111122121211111111111111111", "positions_angstrom": [[6.15, 9.286, 15.206], [7.453, 3.709, 10.843], [5.775, 4.204, 5.607], [0.482, 7.724, 6.25], [7.397, 4.171, 7.617], [2.698, 3.44, 9.942], [7.208, 10.409, 11.724], [4.224, 7.844, 11.672], [6.626, 5.056, 14.498], [7.151, 4.893, 6.17], [1.87, 5.605, 8.485], [2.647, 4.184, 8.496], [4.549, 8.046, 6.508], [10.038, 4.964, 7.482], [7.038, 2.651, 9.695], [7.161, 5.191, 10.352], [6.411, 6.543, 9.87], [0.224, 9.252, 5.706], [7.626, 7.609, 9.689], [6.677, 8.81, 7.621], [5.91, 0.657, 12.413], [1.114, 0.074, 6.158], [10.056, 5.0, 5.85], [2.691, 8.866, 8.411], [0.391, 0.531, 7.527], [2.749, 7.047, 11.756], [3.385, 2.084, 10.526], [0.072, 7.45, 7.826], [1.223, 1.496, 5.377], [10.431, 6.099, 10.061], [8.314, 1.085, 11.677], [8.544, 4.627, 5.346], [2.916, 9.837, 9.712], [0.797, 4.043, 5.37], [2.776, 1.337, 11.838], [3.434, 2.932, 5.661], [6.929, 10.031, 10.138], [5.918, 7.465, 7.139], [4.088, 4.281, 7.76], [10.306, 6.548, 5.368], [4.902, 2.556, 13.867], [8.363, 1.619, 7.712], [0.286, 5.98, 8.506], [0.344, 1.688, 11.976], [2.669, 10.062, 6.212], [8.154, 5.663, 14.55], [9.507, 0.617, 8.334], [7.537, 9.067, 8.966], [5.611, 6.534, 8.431], [2.092, 7.518, 6.198], [8.942, 9.605, 8.439], [4.738, 3.371, 6.564], [9.11, 3.487, 11.02], [9.961, 1.33, 9.679], [7.131, 2.637, 8.101], [1.788, 3.089, 7.624], [1.414, 4.78, 12.609], [5.706, 2.26, 7.334], [6.842, 6.506, 6.202], [2.929, 9.348, 15.121], [3.381, 0.872, 9.398], [9.538, 1.886, 11.105], [5.577, 2.272, 12.467], [5.33, 6.866, 10.999], [4.787, 2.596, 11.08], [3.998, 9.068, 10.607], [4.72, 8.405, 13.049], [1.519, 9.91, 10.624], [1.42, 0.454, 11.946], [2.509, 5.927, 13.017], [1.808, 2.898, 5.986], [3.081, 8.616, 6.846], [10.614, 2.779, 14.875], [2.742, 9.032, 22.476], [2.588, 4.09, 15.105], [6.242, 9.03, 22.471], [2.774, 0.313, 18.754], [2.794, 9.576, 17.054], [9.765, 2.367, 17.588], [4.493, 2.632, 22.038], [1.128, 10.161, 13.271], [4.492, 1.66, 18.15], [9.853, 0.084, 18.833], [8.086, 9.754, 16.866], [4.495, 4.102, 20.647], [7.994, 4.1, 20.656], [2.822, 4.366, 17.103], [2.751, 6.589, 22.42], [2.489, 2.763, 18.26], [0.992, 4.104, 20.659], [7.992, 2.628, 22.042], [4.008, 5.479, 13.402], [6.157, 0.316, 18.756], [9.742, 6.588, 22.427], [4.854, 6.54, 18.292], [0.897, 1.532, 18.373], [1.028, 0.349, 16.708], [9.305, 5.355, 13.388], [4.255, 8.439, 17.79], [2.746, 3.78, 22.467], [7.996, 1.375, 20.456], [0.58, 4.659, 14.76], [4.5, 6.63, 20.461], [0.984, 1.378, 20.461], [9.727, 5.228, 18.903], [6.245, 5.219, 20.944], [0.99, 9.35, 20.662], [7.995, 6.628, 20.465], [7.751, 9.289, 12.701], [4.491, 9.35, 20.655], [9.74, 3.779, 22.475], [0.673, 6.42, 18.348], [8.145, 9.396, 14.727], [4.494, 7.881, 22.048], [6.085, 9.4, 17.254], [0.992, 7.883, 22.055], [9.742, 5.22, 20.951], [4.358, 5.673, 16.512], [6.243, 1.336, 22.408], [7.992, 7.88, 22.052], [4.491, 1.375, 20.456], [4.505, 3.152, 16.766], [7.994, 9.347, 20.657], [6.244, 6.586, 22.421], [10.012, 9.252, 17.291], [0.991, 2.632, 22.046], [8.919, 4.762, 15.719], [6.243, 10.464, 20.938], [0.994, 6.631, 20.47], [9.74, 9.031, 22.48], [2.741, 10.467, 20.944], [6.24, 3.778, 22.468], [4.752, 4.315, 14.897], [1.366, 8.223, 17.495], [8.716, 0.914, 14.812], [7.126, 2.232, 17.015], [2.74, 1.34, 22.412], [9.74, 10.467, 20.945], [8.665, 2.663, 15.968], [2.745, 5.22, 20.945], [4.492, 0.346, 16.704], [9.738, 1.337, 22.418], [0.981, 5.259, 16.699], [6.247, 5.272, 18.865], [1.344, 8.538, 14.41], [7.968, 7.261, 14.714], [4.567, 9.906, 14.28], [5.974, 7.423, 14.224], [2.766, 5.656, 18.726], [10.123, 9.087, 15.225], [6.853, 3.273, 12.258], [7.997, 6.308, 18.497], [10.751, 0.78, 14.791], [6.574, 7.568, 17.809], [9.491, 7.534, 17.993], [8.037, 1.269, 18.47], [1.617, 6.663, 14.164], [1.195, 7.544, 10.62], [10.211, 5.08, 11.694]]}, "run_times": ["melt and quench of 2 cells with the learned potential PET-MAD, 64 runs (159 atoms): 2,486 to 4,878 s each on 4 vCPUs (AMD EPYC, Intel Xeon).", "r²SCAN relaxation, 127 runs (159 atoms): 87 to 1,360 s each on 16 vCPUs (AMD EPYC, Intel Xeon).", "HSE06 single point, 4 runs (159 atoms): 569 to 758 s each on 16 vCPUs (Intel Xeon)."]}